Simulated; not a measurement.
{"formula": "CaIn2Se4", "space_group": "Cccm", "property": "dielectric response", "method": {"name": "r²SCAN perturbation theory for the field, and r²SCAN+rVV10 finite displacements for the vibrations, at 0 K", "program": "dft", "known_error": "In our tests against measurements, in r²SCAN, electronic permittivities of main-group and closed-shell compounds were typically 4% too high (65 crystals), and static ones under 20 were 4% off (85, mostly measured at room temperature)."}, "notes": ["The indices and the reflectance, at normal incidence, hold well below the gap and above the vibrations, and the polarisability is by Clausius and Mossotti's relation. A single permittivity is a mean over directions, and the single index and the reflectance follow from the mean electronic permittivity. The principal indices are listed lowest first, and the birefringence is their spread.", "Tensors have x along a and y in the plane of a and b, and a Born tensor is that of the atom at its site's listed position, with a row for each direction of the field. An element's sites are numbered in the structure's order.", "The listed frequencies are harmonic, at Γ and transverse, with each degenerate set given once. Stability away from Γ wasn't calculated.", "The remaining notes are on the crystal's structure and ground state.", "The gap in r²SCAN+rVV10 is typically 20 to 30% too narrow, by our tests."], "values": {"static_permittivity": 13.7, "electronic_permittivity": 6.75, "ionic_permittivity": 6.99, "refractive_index": 2.6, "principal_refractive_indices": [2.439, 2.485, 2.849], "birefringence": 0.409, "reflectance_below_the_gap": 0.197, "electronic_polarisability_Å3_per_formula_unit": 30.0, "static_permittivity_tensor": [[15.5, 0, 0], [0, 14.9, 0], [0, 0, 10.9]], "electronic_permittivity_tensor": [[8.11, 0, 0], [0, 6.18, 0], [0, 0, 5.95]], "born_charges_e": [{"site": "Ca", "mean": 2.71, "tensor": [[2.15, 0, 0], [0, 2.91, 0], [0, 0, 3.06]]}, {"site": "In", "mean": 2.96, "tensor": [[3.77, -0.18, 0], [0.13, 2.66, 0], [0, 0, 2.46]]}, {"site": "Se1", "mean": -2.14, "tensor": [[-2.44, -0.24, 0], [-0.34, -1.78, 0], [0, 0, -2.19]]}, {"site": "Se2", "mean": -2.18, "tensor": [[-2.41, 0.03, 0], [0.1, -2.33, 0], [0, 0, -1.8]]}], "infrared_active_frequencies_cm-1": [37, 46, 85, 94, 95, 114, 116, 154, 158, 159, 163, 171, 208, 218, 219], "permittivity_that_each_adds": [0.32, 0.01, 0.04, 0.02, 0.08, 0.63, 2.46, 0.02, 1.33, 0.01, 0.99, 0.14, 0.3, 0.45, 0.2], "other_optical_frequencies_cm-1": [47, 50, 64, 67, 68, 72, 83, 91, 95, 111, 113, 122, 126, 128, 159, 166, 173, 174, 183, 196, 207, 230, 253, 256], "highest_polar_longitudinal_frequency_cm-1": 245}, "structure": {"cell": {"a": 6.756, "b": 10.603, "c": 10.683}, "sites": [["Ca", "4a", 0, 0, 0.25], ["In", "8l", 0.0039, 0.2774, 0], ["Se", "8k", 0.25, 0.25, 0.1859], ["Se", "8l", 0.2147, 0.9333, 0]], "relaxed_in": "r²SCAN+rVV10", "starting_structure": "a calculated one, made by putting other elements into a structure from the Materials Project or the Crystallography Open Database and relaxing it with the learned potential PET-OMat"}, "ground_state": {"method": "r²SCAN+rVV10", "program": "dft", "energy_above_hull_meV_per_atom": 24, "magnetic_order": "none"}, "notes_on_the_results": {"notes": ["Of the 6.99 that the ions add to the mean permittivity, 2.46 comes from the vibration at 116 cm⁻¹ (kinetic energy 71% Ca and 26% Se), 1.33 from that at 158 cm⁻¹ (74% Ca and 25% Se) and 0.99 from that at 163 cm⁻¹ (62% Se and 36% In). The lowest vibration that adds 0.1 or more is at 37 cm⁻¹ (54% Se and 45% In), and adds 0.32. The polar vibrations' mean frequency, weighted by what each adds and taken over inverse squares, is 108 cm⁻¹.", "The lowest optical vibration's kinetic energy is 54% Se and 45% In, and the highest one's 58% Se and 42% In.", "The structure's symmetry forbids piezoelectricity."]}, "run_times": {"this_property": ["r²SCAN+rVV10 finite-difference Γ-point phonons with their ground state (14 atoms, 48 k-points): 92 s on 16 vCPUs (AMD EPYC).", "r²SCAN DFPT permittivity and Born charges with their ground state (14 atoms, 48 k-points, further k-points of its own for the field's response): 34 s on 16 vCPUs (AMD EPYC).", "Together these used 34 vCPU-minutes."]}}